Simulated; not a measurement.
{"formula": "Sm3AuO6", "space_group": "P-1", "property": "lattice thermal conductivity", "of": {"temperature_K": 300}, "method": {"name": "harmonic phonons by finite displacements in r²SCAN", "program": "Our DFT code for the forces and phonopy 4.13 for the interpolation, with our own scripts for the force constants and sums", "known_error": "In our tests of r²SCAN, 11 of 136 crystals with a measured structure had an imaginary mode, and in 7 crystals whose lowest mode was at 20i to 73i cm⁻¹, VASP's lay within 9 cm⁻¹ of it."}, "notes": ["Wavevectors q are in the reciprocal axes of the conventional cell.", "Our tests of these vibrations against measurement had no crystal with a partly filled 4f shell in the core.", "The values leave out spin–orbit coupling.", "The remaining notes are on the crystal's structure and ground state.", "Sm is calculated as trivalent, with its 4f electrons held in the core, so their moment and levels are left out. Its PAW file is pslibrary's, regenerated with an added f projector that was set by agreement with VASP.", "Sm's empty 4f level may really lie below the conduction band, and narrow the gap.", "The gap in r²SCAN is usually too narrow, unless a real 4f level lies inside it.", "The ground state's values with spin–orbit coupling are our DFT code's without it, plus the changes that VASP finds in r²SCAN, since our DFT code can't add it with our PAW files that hold 4f electrons in the core."], "caution": "Some of these results are doubtful; see the notes after them.", "structure": {"cell": {"a": 3.727, "b": 5.629, "c": 7.073, "alpha": 90.74, "beta": 103.02, "gamma": 91.11}, "sites": [["Sm", "1a", 0, 0, 0], ["Sm", "2i", 0.3896, 0.471, 0.7335], ["Au", "1b", 0, 0, 0.5], ["O", "2i", 0.1293, 0.7923, 0.2954], ["O", "2i", 0.1555, 0.3003, 0.3835], ["O", "2i", 0.4834, 0.7443, 0.9792]], "relaxed_in": "r²SCAN", "starting_structure": "a measured one from the Crystallography Open Database"}, "values": {"conductivity_W_per_m_K": null}, "ground_state": {"method": "r²SCAN", "program": "our DFT code", "energy_above_hull_meV_per_atom": 0, "magnetic_order_without_4f_moments": "none"}, "notes_on_the_results": {"notes": ["No conductivity was calculated, since the Boltzmann equation needs every phonon to be real.", "There are imaginary modes at 1 of the 8 wavevectors that were calculated. The lowest calculated mode is 31i cm⁻¹ at q = (1/2, 0, 1/2). It has 86% of its kinetic energy on Sm and 14% on O. Sm moves furthest. So the crystal would distort at 0 K, unless zero-point motion prevents it. Heat can make such a structure stable, which harmonic phonons can't show."]}, "run_times": {"this_property": ["Our DFT code, r²SCAN single point, 37 runs (10 atoms, 192 k-points): 25 to 30 s each on 4 vCPUs (AMD EPYC), summing to 18 min.", "Our DFT code, r²SCAN single point, 114 runs (20 atoms, 96 k-points): 17 to 37 s each on 16 vCPUs, summing to 42 min.", "Our DFT code, r²SCAN DFPT permittivity and Born charges with their ground state (10 atoms, 108 k-points, 192-point k-mesh for the field's response in a reduced basis, 648-point k-mesh for the sum of the electric susceptibility): 1.9 min on 16 vCPUs (AMD EPYC).", "phonopy, phonon spectrum and thermal properties from given force constants (10 atoms): 4 s on 4 vCPUs (AMD EPYC).", "phonopy, phonon density of states from given force constants (10 atoms): 3 s on 4 vCPUs (AMD EPYC).", "Together these used 13 vCPU-hours."]}}